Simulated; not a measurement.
{"fragment": "SiHCl3", "formula": "SiHCl3", "covered_by": "N(CH3)2*, 5 in the cell, or 3.7 a nm²", "face": "Mo₃Si(110)", "about": "Part of a network of reactions for the thermal atomic layer deposition of Mo3Si on itself. The slab was cut from the crystal at rev-vdW-DF2's lattice (a = 4.891 Å), and is 6.7 Å thick, with its lowest 44% of atoms held and Si outermost. In rev-vdW-DF2 it had the lowest surface energy of 15 endings of 5 low-index faces that aren't polar, each in its smallest cell, at chemical potentials midway between those of the film's equilibria with its two neighbouring solids. In rev-vdW-DF2's tests of this slab with Cl, CO and an adatom, a finer k-mesh than the energies' moved an energy of adsorption by up to 0.008 eV (0.5%), a wider cell (where the site was the same) by 0.005 eV (0.3%), and more held layers by 0.05 eV (3.1%), where the percentages are of those energies' mean size.", "method": "Plane-wave PAW DFT in our DFT code. rev-vdW-DF2 made the structures and vibrations, from starts that learned potentials proposed, and r²SCAN+rVV10, optB88-vdW and RPBE are single points on those structures. optB88-vdW is close kin to rev-vdW-DF2, so their agreement shows little. RPBE has no dispersion, so it binds large fragments too weakly, to the slab and to each other. A star marks what is adsorbed. Energies are electronic, with no zero-point energy unless they say so. PET-MAD ran with D3 dispersion. The slab is Mo48Si24, with its lowest 32 atoms held, in a cell of 1.35 nm² by 27.5 Å, with a dipole correction. Its k-mesh is 2×2 shifted for structures and 3×3 shifted for energies, which are extrapolated from a Gaussian smearing of 0.2 eV. Each energy had a search for lower electronic states. rev-vdW-DF2's also tested for a magnet, and the other methods have spin only where it found one. In a bond or a structure the slab's atoms are marked (s) and the layer's (l), and z is from the slab's highest atom under the layer alone. Atoms count as bonded within 1.22 times the sum of their covalent radii plus 0.1 Å, and hollows of different stacking aren't told apart. Wavenumbers are with the slab held still, so by the reduced mass the stretch of a bond to one of its atoms is too low, by up to about half where that atom is much the lighter. The layer is held still too, so the stretch of a heavy atom's bond to one of its light atoms can be several times too low. The layer's copies are spectators, and whatever the equation names is added to them. Every structure has that same count, which stay whole on the slab but are arranged anew, and its energy is taken against the layer alone, as its own search arranged it, which needn't be the lowest way. What is added can squeeze the spectators into the rest of a small cell, which can cost more than on a wide face at this coverage. Only a metal atom that is added, bare or in a complex, may bond to spectators, and not if one of its ligands is their like. Any other bond to one counts as another species, and so as another step. Whether such a layer would form, or last at a process's temperature, isn't tested here.", "the_layer_alone_in_rev-vdW-DF2": {"copies_by_their_bonds": {"N to 1 Mo and 1 Si": 3, "N to 1 Si": 2}}, "known_errors": ["Against 9 binding energies of H, O and small molecules on Ru, Rh and Ir, derived from measurements, the mean absolute error was 0.33 eV (29% of the mean size) in rev-vdW-DF2, 0.49 (43%) in r²SCAN+rVV10, 0.33 (29%) in optB88-vdW and 0.29 (25%) in RPBE. In rev-vdW-DF2, all of them were too strong. RPBE's error is mostly that of NH₃ and two alkanes, which it binds too weakly or not at all. In rev-vdW-DF2, 7 differences between them of over 0.2 eV (0.61 on average) were 25% off, and 100% had the right sign. So rev-vdW-DF2 missed our pass mark (0.2 eV and 25%, with differences under 50% off and 85% right in sign). Trends between faces are barely tested. No measured case had a halogen, a precursor or a large ligand, or was on Mo or a compound.", "That check is of clean faces. Among spectators only two values were checked, water's binding among O on Ru and CO's barrier to burning among O on Rh (with 0.44 of a layer, against the measured 0.5), and the mean absolute error was 0.18 eV (20% of the mean size) in rev-vdW-DF2, 0.33 (37%) in r²SCAN+rVV10, 0.18 (21%) in optB88-vdW and 0.27 (30%) in RPBE. These are too few for a pass.", "A lower arrangement may exist. A fragment that is no step's reactant has seldom had such a start.", "Of 161 random states and tops on covered faces, a search twice as long from another seed found one lower by over 0.1 eV for 29 (18%), by 1.12 eV at most, and only a higher one for 25. It found one for 1 of the 2 that had none.", "In 14 random cases with no spin in the narrower cells, VASP's r²SCAN+rVV10 gave the saddles' heights over their two ends within 0.008 eV of this program's on average (1.0% of their mean size), and 0.04 eV at worst."], "search": "The learned potential PET-MAD relaxed 56 starts, and then 32 changes to the lowest. The starts brought the free molecule down onto the layer or into a hole in it, or took its poses from the clean face, so a lower form may lie behind a barrier. Another learned potential relaxed the lowest again. DFT relaxed 5 of the proposed structures.", "reaction": "SiHCl3(g) → SiHCl3*", "its_energy_eV": {"covered": {"rev-vdW-DF2": -0.35, "r²SCAN+rVV10": -0.38, "optB88-vdW": -0.48, "RPBE": 0.26, "range": "0.74 eV, 201% of their mean size (0.13 eV without RPBE)", "signs": "differ, but only by RPBE's"}, "clean": {"rev-vdW-DF2": -0.49, "r²SCAN+rVV10": -0.52, "optB88-vdW": -0.56, "RPBE": 0.21}}, "rise_from_the_clean_face_eV": {"rev-vdW-DF2": 0.14, "r²SCAN+rVV10": 0.14, "optB88-vdW": 0.08, "RPBE": 0.05, "range": "0.09 eV, 88% of their mean size (0.06 eV without RPBE)", "signs": "agree"}, "in_rev-vdW-DF2": {"bonded": "it lies clear of the slab", "bonded_on_the_clean_face": "H to 1 Mo", "bonds_to_the_slab_Å": "none, and the nearest contact is 3.73 Å", "own_bonds_Å": {"Cl1–Si2": 2.05, "Si2–H3": 1.48, "Si2–Cl4": 2.05, "Si2–Cl5": 2.05}, "bader_charge_e": -0.01, "bader_charges_e": {"Cl1": -0.73, "Si2": 2.79, "H3": -0.61, "Cl4": -0.73, "Cl5": -0.73}, "work_function_eV": {"the_layer_alone": 3.42, "with_it": 3.62}, "wavenumbers_cm-1": "17 24 31 34 46 53 165 167 236 463 562 565 769 780 2219", "to_the_nearest_spectators_Å": ["H3–H(l) 2.39", "Si2–H(l) 2.88", "Cl1–H(l) 2.90"], "structure_Å": "Cl1 0.00 0.00 5.72; Si2 0.12 -1.72 4.62; H3 0.23 -1.40 3.18; Cl4 -1.58 -2.83 4.92; Cl5 1.76 -2.78 5.24; H(l) 1.84 0.00 2.09; H(l) 0.34 -3.97 2.83; H(l) -0.66 1.00 3.08"}, "notes": ["SiHCl3* is bound differently on the clean face (H to 1 Mo), so the two faces' values are of unlike states."], "run_times": ["a search for a fragment's layers with the learned potential PET-MAD (162 atoms): 3,865 s on 16 vCPUs (AMD EPYC).", "anneals by molecular dynamics, and relaxations with a learned potential, and not DFT (117 atoms): 123 s on one shared H100.", "relaxations with a learned potential, and not DFT, 2 runs (117 to 122 atoms): 1 to 2 s each on one shared H100.", "rev-vdW-DF2 relaxation of a slab in our DFT code, 9 runs (117 to 122 atoms): 153 to 903 s each on 16 vCPUs (AMD EPYC, Intel Xeon).", "rev-vdW-DF2 single point on a slab in our DFT code, with a search for lower electronic states, 4 runs (117 to 122 atoms): 32 to 2,031 s each on 16 vCPUs (AMD EPYC, Intel Xeon).", "a search for a fragment's poses with the learned potential PET-MAD (77 atoms): 608 s on 16 vCPUs (AMD EPYC).", "a search for a fragment's poses among spectators with the learned potential PET-MAD (122 atoms): 1,048 s on 16 vCPUs (Intel Xeon).", "r²SCAN+rVV10 single point on a slab in our DFT code, with a search for lower electronic states, 2 runs (117 to 122 atoms): 188 to 212 s each on 16 vCPUs (AMD EPYC).", "optB88-vdW single point on a slab in our DFT code, with a search for lower electronic states, 2 runs (117 to 122 atoms): 73 to 110 s each on 16 vCPUs (AMD EPYC).", "RPBE single point on a slab in our DFT code, with a search for lower electronic states, 2 runs (117 to 122 atoms): 46 to 49 s each on 16 vCPUs (AMD EPYC).", "rev-vdW-DF2 force constants of an adsorbate by finite differences in our DFT code (122 atoms): 610 s on 16 vCPUs (AMD EPYC)."]}